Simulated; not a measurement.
{"formula": "Ni2MnAl", "space_group": "P4/mmm", "property": "magnetic ground state among collinear orders", "method": {"name": "r²SCAN", "program": "dft", "known_error": "On metals of V to Ni other than oxides and halides in our tests, it told rightly whether a magnet has a net moment or is an antiferromagnet in 82 of 96, made strong magnets' net moments 14% too large on average, and gave moments to 13 of 22 that have no magnetic order. Its competing phases and elements may have used any of our builds. Put on one zero, their energies agreed within 0.13 meV per atom in nine of ten, but about one magnetic run in fifty ended in another state."}, "notes": ["The moments are spins alone, and a site's is that within a sphere whose radius is about 0.4 of its atom's shortest bond.", "Moments that are too large can reverse the polarisation's sign, as they do in iron.", "In our tests r²SCAN made most magnetic metals' net moments too large, a few by over half. A weak moment can be several times too large, and even a large one may not be real."], "caution": "Some of these results are doubtful; see the notes after them.", "values": {"magnetic_order": "ferromagnetic", "kind_of_order_is_decided_in_this_method": true, "net_moment_μB_per_formula_unit": 4.77, "magnetisation_T": 1.16, "site_moments_μB": {"Ni": 0.62, "Mn": 3.63, "Al": -0.05}, "spin_polarisation_at_fermi_level_percent": -14, "list_of_orders": [{"order": "parallel spins", "energy_meV_per_magnetic_atom": 0}, {"order": "spins opposed in none of the Mn–Mn pairs at 3.17 Å and 1/4 at 3.89 Å", "energy_meV_per_magnetic_atom": 19.7}, {"order": "spins opposed in half of the Mn–Mn pairs at 3.17 Å and none at 3.89 Å", "energy_meV_per_magnetic_atom": 41}, {"order": "spins opposed in none of the Mn–Mn pairs at 3.17 Å and half at 3.89 Å", "energy_meV_per_magnetic_atom": 48}, {"order": "spins opposed in all of the Mn–Mn pairs at 3.17 Å and none at 3.89 Å", "energy_meV_per_magnetic_atom": 77}]}, "structure": {"cell": {"a": 3.89, "c": 3.174}, "sites": [["Ni", "2e", 0, 0.5, 0.5], ["Mn", "1a", 0, 0, 0], ["Al", "1c", 0.5, 0.5, 0]], "relaxed_in": "r²SCAN", "starting_structure": "a calculated one from the Open Quantum Materials Database"}, "ground_state": {"method": "r²SCAN", "program": "dft", "energy_above_hull_meV_per_atom": 24}, "notes_on_the_results": {"notes": ["By their coarse meshes of k-points, the list's energies can be several meV off.", "The polarisation is averaged over about 0.1 eV, and is negative since it favours the minority spin.", "The crystal lies 24 meV per atom above another structure of this formula, one built by analogy with a form of Ni₂MnGa, in space group I4/mmm.", "Another structure of this formula, one from the Materials Project in space group Fm-3m, lies 20 meV per atom below the crystal.", "This is the lowest state found from ten collinear starts. The list's distances and energies, per Ni or Mn atom, are from rougher runs with fewer k-points, on the structure relaxed from parallel spins. With the two compared states relaxed and with the full k-points, the best other state of short period (spins opposed in none of the pairs at 3.17 Å and half at 3.89 Å) lies 46 meV per Ni or Mn atom higher. An order that turns over less often, as with two layers up and two down, or unevenly, as with one spin in four, lies closer to parallel spins, at +17.9 meV per Ni or Mn atom with the full k-points, but isn't counted as the best other state. At least one more order whose period is longer than the shortest in its direction lies closer too, and isn't counted either. The list leaves out further states, from +66 up."]}}